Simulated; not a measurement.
{"formula": "SrMgSi2P4", "space_group": "I-4", "property": "band gap under pressure", "method": {"name": "r²SCAN, from cells of slightly less and more volume with the shape and atoms relaxed, at 0 K", "program": "dft", "known_error": "In our tests of r²SCAN on nine mostly stiff crystals without moments, the gap's dE/d ln V was on average 1.0 eV from the measured one and its dE/dP 7 meV per GPa, though a soft crystal's error per GPa can be many times that."}, "notes": ["The remaining notes are on the crystal's structure and ground state.", "The gap in r²SCAN is typically 20 to 30% too narrow, by our tests."], "caution": "Some of these results are doubtful; see the notes after them.", "structure": {"cell": {"a": 6.425, "c": 8.398}, "sites": [["Sr", "2a", 0, 0, 0], ["Mg", "2c", 0, 0.5, 0.25], ["Si", "2b", 0, 0, 0.5], ["Si", "2d", 0, 0.5, 0.75], ["P", "8g", 0.1786, 0.229, 0.6436]], "relaxed_in": "r²SCAN", "starting_structure": "a calculated one from the Open Quantum Materials Database"}, "values": {"gap_slope_with_pressure_meV_per_GPa": null, "gap_slope_with_log_volume_eV": null, "least_direct_gap_slope_with_log_volume_eV": null, "hydrostatic_bulk_modulus_GPa": 50.8}, "ground_state": {"method": "r²SCAN", "program": "dft", "energy_above_hull_meV_per_atom": 85, "band_gap_eV": 1.52, "magnetic_order": "none"}, "notes_on_the_results": {"notes": ["With 2% less and more volume (steps of 0.02 in ln V), and the shape and atoms relaxed, the pressure changes by +1.06 and −0.97 GPa, which is a bulk modulus of 50.8 GPa. Each 1% of volume changes a by 0.04% and c by 0.92%.", "The r²SCAN gap changes by −88 meV when squeezed and by +65 meV when stretched. Those make no single slope. The squeezed side alone gives a dE/d ln V of 4.42 eV and the stretched side 3.23, and neither counts as a result.", "The least direct gap changes by −36 meV when squeezed and by +26 meV when stretched. Those make no single slope. The squeezed side alone gives a dE/d ln V of 1.81 eV and the stretched side 1.32, and neither counts as a result."]}, "run_times": {"this_property": ["r²SCAN relaxation in a fixed cell, 5 runs (8 atoms, 6×6×6 k-mesh): from 4 s (1 step) to 18 s (4 steps) on 16 vCPUs, summing to 46 s.", "r²SCAN single point with band energies, 3 runs (8 atoms, 4×4×4 k-mesh, bands at 44 k-points): 13 s each on 4 vCPUs (Intel Xeon), summing to 39 s.", "Together these used 15 vCPU-minutes."]}}